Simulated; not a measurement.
{"formula": "Ce2HS2F", "space_group": "P-6m2", "property": "effective masses", "method": {"name": "r²SCAN without spin–orbit coupling or phonons, as the bare bands' conductivity masses, averaged over each edge's carriers at 300 K", "program": "The DFT code and BoltzTraP2 26.3.1", "known_error": "We have no test on magnets or on bands as narrow as its holes', whose masses depend strongly on the functional, and whose real carriers often hop as small polarons."}, "notes": ["A carrier's mass is the harmonic mean over directions.", "The distance to the next band is the least at one k-point, among the states within 0.1 eV of the edge.", "The masses are averaged over magnetic domains.", "A density-of-states mass is that of one band with both spins which would hold as many carriers.", "The moments are held in their order, which a real crystal may have lost at 300 K. Another order, even of nearly the same energy, can halve or double a heavy mass.", "Coordinates of k are in the reciprocal axes of the conventional cell.", "The remaining notes are on the crystal's structure and ground state.", "r²SCAN leaves the 4f electron of trivalent Ce at the Fermi level, which can make an insulator a metal. A partly filled 4f shell has several states in r²SCAN, and a calculation can end in one that is up to 0.1 eV per atom above the lowest.", "Beside the open 4f shell of trivalent Ce, Eu or Yb, the gap in r²SCAN usually opens at the 4f levels, and was 4 to 8 times too narrow in our tests on five oxides.", "r²SCAN can choose the wrong magnetic order, or give one to a crystal that really has none."], "caution": "Some of these results are doubtful; see the notes after them.", "values": {"electron_mass_mₑ": 2.7, "electron_masses_by_direction_mₑ": {"in the ab plane": 4.5, "along c": 1.5}, "electron_density_of_states_mass_mₑ": 1.4, "effective_density_of_conduction_states_at_300_K_per_cm3": 4e+19, "conduction_bottom_at": "Γ", "distance_to_the_next_conduction_band_of_its_spin_eV": 0.09, "distance_to_the_conduction_bottom_of_the_other_spin_eV": 0.21, "hole_mass_mₑ": 26, "hole_masses_by_direction_mₑ": {"in the ab plane": 21, "along c": 49}, "hole_density_of_states_mass_mₑ": 15, "effective_density_of_valence_states_at_300_K_per_cm3": 1.4e+21, "valence_top_at": "near k = (0.21, 0.21, 0.5)", "distance_to_the_next_valence_band_of_its_spin_eV": 0.33, "distance_to_the_valence_top_of_the_other_spin_eV": 1.88}, "structure": {"cell": {"a": 4.073, "c": 7.648}, "sites": [["Ce", "1a", 0, 0, 0], ["Ce", "1d", "1/3", "2/3", 0.5], ["H", "1b", 0, 0, 0.5], ["S", "2i", "2/3", "1/3", 0.2559], ["F", "1c", "1/3", "2/3", 0]], "relaxed_in": "r²SCAN", "starting_structure": "a calculated one from the Open Quantum Materials Database"}, "ground_state": {"method": "r²SCAN", "program": "dft", "energy_above_hull_meV_per_atom": 32, "magnetic_order": "ferromagnetic", "kind_of_order_is_decided_in_this_method": false}, "notes_on_the_results": {"notes": ["The gap of these bands, 0.33 eV, is well under HSE06's, 2.37, so their edges may be other states than the real ones, or have other shapes.", "The conduction band may be cerium's 4f, which r²SCAN misplaces.", "The remaining notes are on the crystal's structure and ground state.", "The magnetic order is undecided, since an order that lay near or below parallel spins in rougher runs has no final run on this structure.", "A distortion to a lower symmetry strains the crystal by up to 0.2% and shifts atoms by up to 0.03 Å, which is averaged out in the structure that is given."]}, "run_times": {"this_property": ["r²SCAN single point with band energies, 5 runs (6 atoms, 384 k-points, spin-polarised): from 53 s (bands at 85 k-points) to 2.4 min (bands at 320 k-points) on 16 vCPUs, summing to 7.8 min.", "r²SCAN single point with band energies (6 atoms, 384 k-points, bands at 1 k-point, spin-polarised): 6.0 min on 4 vCPUs (Intel Xeon).", "BoltzTraP2, band interpolation and Boltzmann transport (6 atoms, 7 bands, 373 irreducible k-points): 13 s on 4 vCPUs (Intel Xeon).", "Together these used 2.5 vCPU-hours."]}}